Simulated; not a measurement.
{"formula": "Fe2P", "space_group": "P-62m", "property": "electric field gradients and quadrupole couplings", "method": {"name": "r²SCAN", "program": "dft", "known_error": "In our tests on 74 crystals, none a known magnet or with a U, 83 quadrupole couplings lay typically 10% from the measured ones, but small ones can be far off, and in four salts with nearly degenerate d orbitals Fe's Mössbauer splittings were mostly 1.6 to 3 times too large."}, "notes": ["The gradients are for atoms at rest. Vzz is the tensor's principal value of largest size. A site's number counts its element's sites in the structure's order.", "The gradients are those of the magnetic state, whose order, uneven filling of the orbitals or slight distortion can give a site a gradient or an asymmetry that the structure's symmetry forbids. Where it makes a site's atoms differ, the largest is given.", "The remaining notes are on the crystal's structure and ground state.", "A real form can lie above another if it is made at high pressure or temperature. DFT can also misrank two forms, as r²SCAN puts rutile above anatase, and hcp Co above bcc.", "r²SCAN puts the magnetic metals Cr, Fe and Co too low in energy beside many of their compounds, so one that has been made can seem unstable, most of all where that element is among its competing phases.", "A non-collinear magnetic order, of which none was calculated, may be lower.", "r²SCAN can give a metal moments that are too large, or that the real one lacks, and can choose the wrong order."], "caution": "Some of these results are doubtful; see the notes after them.", "structure": {"cell": {"a": 5.783, "c": 3.403}, "sites": [["Fe", "3f", 0.413, 0, 0], ["Fe", "3g", 0.7429, 0, 0.5], ["P", "1a", 0, 0, 0], ["P", "2d", "1/3", "2/3", 0.5]], "relaxed_in": "r²SCAN", "starting_structure": "a measured one from the Crystallography Open Database"}, "values": {"sites": {"Fe1": {"Vzz_1e21_V_per_m2": 0.67, "asymmetry": 0.43, "Vzz_axis": "along c"}, "Fe2": {"Vzz_1e21_V_per_m2": 0.48, "asymmetry": 0.84, "Vzz_axis": "at right angles to c"}, "P1": {"Vzz_1e21_V_per_m2": -2.78, "asymmetry": 0.0}, "P2": {"Vzz_1e21_V_per_m2": 4.24, "asymmetry": 0.0}}}, "ground_state": {"method": "r²SCAN", "program": "dft", "energy_above_hull_meV_per_atom": 19, "magnetic_order": "ferromagnetic"}, "notes_on_the_results": {"notes": ["By Löwdin's projections, Fe1's d orbitals hold 6.81 electrons, and dxy + dx²−y² − (dxz + dyz)/2 − dz² is +0.06, with z along the axis of Vzz; Fe2's d orbitals hold 7.13 electrons, and dxy + dx²−y² − (dxz + dyz)/2 − dz² is +0.12, with z along the axis of Vzz. These counts move charge from anions to cations, so they compare only between sites with like neighbours, and to about 0.03 electron. A positive imbalance makes Vzz more positive, but uneven p orbitals, which aren't counted, often outweigh it.", "At P1 and P2, a coarser mesh of k-points may change the gradient by up to a quarter, or by 0.04 × 10²¹ V/m² where it is small.", "Where the asymmetry is near 1, Vzz's sign and axis say little.", "The remaining notes are on the crystal's structure and ground state.", "Another structure of this formula, one built by analogy with a form of Co₂P, in space group Pnma, lies 12 meV per atom below the crystal."]}, "run_times": {"this_property": ["r²SCAN single point with electric field gradients, 2 runs (9 atoms, spin-polarised): 47 s (2,299 k-points) and 93 s (4,704 k-points) on 16 vCPUs (AMD EPYC).", "r²SCAN single point (9 atoms, 1,500 k-points, spin-polarised): 30 s on 16 vCPUs (AMD EPYC).", "Together these used 45 vCPU-minutes."]}}